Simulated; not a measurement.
{"formula": "AgCuScF6", "space_group": "C2/c", "property": "Bader charges", "method": {"name": "r²SCAN+U (U = 3 eV on Cu), with Bader's analysis of the density", "program": "our DFT code", "known_error": "In our tests on over 100 crystals, our DFT code's and VASP's mean charges of an element differed by 0.01 e in the median, and by about 0.3 e at most, in perchlorates, where our DFT code's match a calculation with all the electrons."}, "notes": ["A Bader charge is not an oxidation state: in a salt it's usually smaller, and in an alloy it also counts how the atoms share the space.", "Our own script averages the atoms' charges, and gives any maximum of the density on a bond between two like atoms of a non-metal or metalloid to those atoms.", "The remaining notes are on the crystal's structure and ground state.", "In our tests on five chlorides and bromides, the gap in r²SCAN with a U was up to 1.5 eV too narrow. We have tested no fluoride, whose gap may be several eV too narrow.", "r²SCAN+U can choose the wrong magnetic order, or give one to a crystal that really has none.", "Where Cu is beyond divalent, the gap and the moments can be false: r²SCAN with a U gave both to LaCuO₃, whose films are paramagnetic metals (Wang et al., arXiv:2504.07369, 2025).", "With a U, an order of the d orbitals can distort a crystal far more than it really does."], "caution": "The crystal's structure or ground state is in some doubt; see the notes after the results.", "values": {"mean_charges_e": {"Ag": 0.84, "Cu": 1.43, "Sc": 2.24, "F": -0.75}, "mean_basin_volumes_Å3": {"Ag": 20.5, "Cu": 9.2, "Sc": 8.3, "F": 15.1}}, "structure": {"cell": {"a": 5.584, "b": 9.162, "c": 10.094, "beta": 91.2}, "sites": [["Ag", "4a", 0, 0, 0], ["Cu", "4e", 0, 0.3329, 0.25], ["Sc", "4e", 0, 0.6706, 0.25], ["F", "8f", 0.128, 0.4924, 0.3548], ["F", "8f", 0.1615, 0.1872, 0.868], ["F", "8f", 0.1825, 0.1864, 0.3473]], "relaxed_in": "r²SCAN+U (U = 3 eV on Cu)", "starting_structure": "a calculated one from the Alexandria database"}, "ground_state": {"method": "r²SCAN+U", "program": "our DFT code", "energy_above_hull_meV_per_atom": 56, "magnetic_order": "ferromagnetic", "kind_of_order_is_decided_in_this_method": false}, "notes_on_the_results": {"notes": ["The remaining notes are on the crystal's structure and ground state.", "The crystal's relaxation began in space group P-31c with 18 atoms in the primitive cell, and didn't keep that symmetry.", "The magnetic order is undecided, since the lowest states are too close to rank with confidence."]}, "run_times": {"this_property": ["Our DFT code, r²SCAN+U single point with Bader charges (18 atoms, 168 k-points, spin-polarised): 41 s on 16 vCPUs (AMD EPYC)."]}}